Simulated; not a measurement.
{"formula": "BaYCuTe2Se", "space_group": "Cmcm", "property": "point defect", "of": {"defect": "N on Se's site"}, "method": {"name": "DD-RSH-CAM supercell at one k-point, with the atoms held where r²SCAN+rVV10 left them after a search in PBEsol, and corrected for its size", "program": "VASP 6.6.1, with our DFT code for the band gap and the permittivities, and pydefect 0.10.1 for the correction", "known_error": "Four deep acceptors' levels were 0.4 to 1.2 eV deeper than measured."}, "notes": ["Charges from +1 to −1 were calculated, in a supercell of 48 atoms whose images lie 9.8 Å apart. There, at one mean-value k-point, away from Γ, VASP relaxed eleven defect structures with PBEsol, and then, with r²SCAN+rVV10, the best at each charge that the defect held. A relaxation stops, often at its first step in the second functional, once it is predicted to gain under 4 meV more in the first or 8 meV in the second, and that gain is counted. One that runs out of steps may have up to 50 meV left. The size correction (after Kumagai and Oba) uses a static permittivity of 13.5 to 15.3 by axis.", "Only the nearest neighbours are listed, so longer bonds may be left out.", "A shallow level's depth isn't the hybrid's own, since the model takes its mass and permittivity from the study in r²SCAN.", "The remaining notes are on the crystal's structure and ground state.", "r²SCAN+rVV10 puts Cu's and Ag's filled d levels too high, so such a compound's gap is typically 0.6 to 1.1 eV too narrow, and can close.", "With spin–orbit coupling a gap in r²SCAN+rVV10 is usually too narrow, so it needn't be nearer the real one than the gap without."], "caution": "Some of these results are doubtful; see the notes after them.", "values": {"host_band_gap_eV": 1.5, "stable_charges": [0, -1], "transition_levels": [{"charges": "0/-1", "above_valence_band_eV": 0.03, "below_conduction_band_eV": 1.47, "kind": "shallow acceptor"}]}, "structure": {"cell": {"a": 4.327, "b": 14.663, "c": 10.849}, "sites": [["Ba", "4c", 0, 0.2693, 0.25], ["Y", "4a", 0, 0, 0], ["Cu", "4c", 0, 0.5293, 0.25], ["Te", "8f", 0, 0.3595, 0.5609], ["Se", "4c", 0, 0.9383, 0.25]], "relaxed_in": "r²SCAN+rVV10", "starting_structure": "a calculated one from the Open Quantum Materials Database"}, "ground_state": {"method": "r²SCAN+rVV10", "program": "our DFT code", "energy_above_hull_meV_per_atom": 0, "magnetic_order": "none"}, "notes_on_the_results": {"notes": ["VASP then ran DD-RSH-CAM on two of the defect's structures and on the perfect cell, with the atoms held. Those are the states that were stable in r²SCAN or might become so, and the hybrid hasn't tested any other charge. The valence-band top is the perfect cell's highest level, moved by r²SCAN's step from its k-point to the true top, and the gap of 1.5 eV is DD-RSH-CAM's by our DFT code. These values leave out spin–orbit coupling, which narrows the ground state's gap by 0.14 eV. DD-RSH-CAM's share of exact exchange falls from 100% at short range to 13% at long range, which is the inverse of the crystal's electronic permittivity, and is half way between at 0.4 Å. In our tests DD-RSH-CAM gives Cu₂O its measured gap, but makes those of CuCl, CuBr and CuI 0.5 to 0.8 eV too wide.", "As the Fermi level rises through the gap, the defect's charge goes from 0 to −1. (0/−1) is shallow: no deeper state of its hole was found, and a hydrogen-like model with a calculated band mass of 0.46 free-electron masses binds it by roughly 0.03 eV. No positive state was found to be stable in the gap.", "Counting from the valence-band top, the study from r²SCAN+rVV10's energies, in HSE06's gap of 1.3 eV, has (0/−1) shallow, about 0.03 eV from the valence-band top by a hydrogen-like model.", "At a charge of −1, it has 1 Cu at 2.10 Å, 2 Y at 2.18 Å and 1 Ba at 2.84 Å, where Se had 2 Cu at 2.54 Å, 2 Y at 2.86 Å and 2 Ba at 3.29 Å (of which 1 Ba is now 3.53 Å away and 1 Cu is now 3.63 Å away), and lies 0.4 Å off the site, and one Cu atom has moved 0.8 Å away from the defect's site.", "In DD-RSH-CAM some of the charge is in a band at a charge of 0, so that state is left out.", "These further numbers aren't settled. A state at a charge of 0 isn't counted, since some of the charge is in a band. If it is counted, then by DD-RSH-CAM's own states, at 0 and −1, (0/−1) lies 0.01 eV above the valence-band top. The energy of so spread a hole depends on the cell. At its one k-point, the perfect crystal's highest filled level lies 0.29 eV below the valence-band top, and the hole gains up to 0.21 eV by exchange with itself."]}, "run_times": {"this_property": ["Our DFT code, r²SCAN DFPT permittivity and Born charges with their ground state (12 atoms, 80 k-points, 240-point k-mesh for the density and further k-points of its own for the field's response): 2.0 min on 16 vCPUs (AMD EPYC).", "Our DFT code, RPA@r²SCAN dielectric matrix at one q-point with its ground state (12 atoms, 3 k-points, 1,436 empty bands, 150 eV screening cutoff): 53 s on 16 vCPUs (Intel Xeon).", "Our DFT code, DD-RSH-CAM single point (12 atoms, 60 k-points): 2.2 min on 16 vCPUs (Intel Xeon).", "Our DFT code, DD-RSH-CAM's screened stand-in single point with band energies (12 atoms, 60 k-points, bands at 2 k-points): 6.1 min on 16 vCPUs (Intel Xeon).", "Our DFT code, r²SCAN single point, 2 runs (12 atoms): 13 s (48 k-points) and 18 s (120 k-points) on 4 vCPUs (AMD EPYC).", "Our DFT code, r²SCAN single point with band energies (12 atoms, 80 k-points, bands at 71 k-points): 13 s on 16 vCPUs (AMD EPYC).", "Our DFT code, r²SCAN single point with band energies (12 atoms, 80 k-points, bands at 15 k-points): 19 s on 4 vCPUs (AMD EPYC).", "Our DFT code, HSE06 single point with band energies (12 atoms, 60 k-points, bands at 2 k-points): 3.5 min on 16 vCPUs (Intel Xeon).", "Our DFT code, HSE06 single point (12 atoms, 60 k-points): 2.0 min on 16 vCPUs (Intel Xeon).", "Our DFT code, r²SCAN single point with band energies (12 atoms, 81 k-points, bands at 4 k-points): 17 s on 4 vCPUs (Intel Xeon).", "Our DFT code, r²SCAN DFPT Γ-point phonons, permittivity and Born charges with their ground state (12 atoms, 80 k-points, 240-point k-mesh for the density and further k-points of its own for the field's response): 2.9 min on 16 vCPUs (Intel Xeon).", "pydefect, finite-size charge corrections, 11 runs: 2 to 3 s each on 4 vCPUs (AMD EPYC), summing to 31 s.", "Its runs, timed or not, include those on the perfect crystal, and the semilocal search for the defect's structures."]}}